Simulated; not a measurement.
{"formula": "RbTl2TcBr8", "space_group": "P2/m", "property": "relaxed structure and formation energy", "method": {"name": "r²SCAN+rVV10", "program": "our DFT code"}, "notes": ["The values with spin–orbit coupling rest on a further run, with no atom moved and the spins started along c. All the others leave it out. In our tests on six compounds, our DFT code and VASP differed by 0.01 eV per atom on average in the coupling's effect on the formation energy.", "The hull is built from a list of measured and predicted phases of these elements, in the same method. Most of those were relaxed by a learned potential and then loosely by DFT, which in a few left the potential's cell as it was.", "In our tests the cohesive energies of 22 transition metals missed by 0.4 eV per atom on average, and a compound carries its elements' errors in proportion.", "Without spin–orbit coupling, which lowers free atoms of Tl, Pb, Bi and Po, the cohesive energy is too high.", "The density takes Tc's mass number as 98.", "A label such as Br1 counts that element's sites, in the structure's order.", "The formation energy is relative to bcc Rb, hcp Tl, hcp Tc and solid Br₂.", "Our list of phases has no other structure of this formula, so none was compared.", "Technetium has no stable isotope, so this crystal is radioactive.", "Its gap is called direct or indirect in the zone of the magnetic cell, which is twice as large as the crystal's primitive cell and folds its bands.", "Without a U, the gap in r²SCAN+rVV10 of a compound with moments on an open d shell can be several times too narrow.", "r²SCAN+rVV10 can choose the wrong magnetic order, or give one to a crystal that really has none."], "caution": "Some of these results are doubtful; see the notes after them.", "structure": {"cell": {"a": 6.219, "b": 9.536, "c": 7.29, "beta": 113.97}, "sites": [["Rb", "1a", 0, 0, 0], ["Tl", "2k", 0, 0.2434, 0.5], ["Tc", "1b", 0, 0.5, 0], ["Br", "2m", 0.3155, 0, 0.6957], ["Br", "2n", 0.2312, 0.5, 0.7901], ["Br", "4o", 0.2653, 0.3129, 0.2226]], "relaxed_in": "r²SCAN+rVV10", "before_relaxation": {"source": "a calculated one from the Alexandria database", "space_group": "P2/m", "cell": {"a": 6.594, "b": 9.527, "c": 7.658, "beta": 111.6}, "sites": [["Rb", "1a", 0, 0, 0], ["Tl", "2k", 0, 0.2456, 0.5], ["Tc", "1b", 0, 0.5, 0], ["Br", "2m", 0.288, 0, 0.6991], ["Br", "2n", 0.2323, 0.5, 0.8041], ["Br", "4o", 0.2414, 0.314, 0.2129]]}}, "values": {"formation_energy_eV_per_atom": -0.874, "energy_above_hull_meV_per_atom": 103, "cohesive_energy_eV_per_atom": 2.88, "band_gap_eV": 0.08, "gap_is_direct": true, "least_direct_gap_eV": 0.08, "density_g_per_cm3": 5.18, "volume_Å3_per_atom": 32.92, "magnetic_order": "antiferromagnetic", "kind_of_order_is_decided_in_this_method": false, "net_moment_μB_per_formula_unit": 0.0, "formation_energy_with_spin_orbit_eV_per_atom": -0.849, "band_gap_with_spin_orbit_eV": 0.08, "dimensions_of_bonding": 3, "is_polar": false, "nearest_neighbours_Å": {"Tc–Br": 2.49, "Tl–Br": 3.0, "Rb–Br": 3.48}, "neighbours": {"Rb": "8 Br (4 at 3.48, 2 at 3.51 and 2 at 3.92 Å) [2 more Br at 4.64 Å]", "Tl": "6 Br (2 at 3.00, 2 at 3.16 and 2 at 3.17 Å)", "Tc": "6 Br (2 at 2.49 and 4 at 2.52 Å) [TcBr₆ octahedron]", "Br1": "2 Tl at 3.00 Å (101° apart) and 2 Rb at 3.51 and 3.92 Å", "Br2": "1 Tc at 2.49 Å and 2 Tl at 3.17 Å", "Br3": "1 Tc at 2.52 Å, 1 Tl at 3.16 Å and 1 Rb at 3.48 Å"}, "lowest_mixture_of_other_formulas": [{"formula": "Rb2TcBr6", "space_group": "Fm-3m", "share_of_atoms": 0.375, "formation_energy_eV_per_atom": -1.314, "structure_is_by_analogy": true}, {"formula": "Tl2TcBr6", "space_group": "Fm-3m", "share_of_atoms": 0.375, "formation_energy_eV_per_atom": -0.815, "structure_is_from": "OQMD"}, {"formula": "Tl2Br3", "space_group": "C2/c", "share_of_atoms": 0.139, "formation_energy_eV_per_atom": -0.826, "structure_is_from": "the Materials Project"}, {"formula": "TlBr3", "space_group": "C2/m", "share_of_atoms": 0.111, "formation_energy_eV_per_atom": -0.577, "structure_is_by_analogy": true}], "energy_above_that_mixture_meV_per_atom": 103}, "notes_on_the_results": {"notes": ["DFT reaches this structure both by itself and after a learned potential has taken the relaxation's first steps. No distortion of lower symmetry was looked for, except any that an order of spins or orbitals brings, so the crystal may be unstable against one.", "Through its 6 Br, Tl shares edges with 2 Tl and 2 Tc. Through its 6 Br, Tc shares edges with 4 Tl. That count leaves out Rb.", "The crystal's strongest bonds, judged by their lengths, formed layers before its relaxation, and now form a three-dimensional network. A bond that joins them, Rb–Br, has shortened from 4.40 to 3.92 Å.", "The magnetic order is undecided, since the lowest states are too close to rank with confidence.", "Spin–orbit coupling changes the gap by at most a third, and on average narrows the direct gaps by under a third of the least one, so the bands are taken not to be inverted by it."], "on_the_method": {"known_error": "On compounds with a large volume per atom in our tests, it missed measured formation enthalpies by 0.06 eV per atom and volumes by 1.7% on average. Its competing phases and elements may have used any of our builds. Put on one zero, their energies agreed within 0.13 meV per atom in nine of ten, but about one magnetic run in fifty ended in another state."}}, "run_times": {"relaxation_and_ground_state": ["The learned potential PET-MAD, first guess at the structure, which DFT may not use (12 atoms): 14 s on 4 vCPUs (AMD EPYC).", "Our DFT code, r²SCAN+rVV10 single point, 3 runs (12 atoms): from 16 s (48 k-points, light settings) to 25 s (24 k-points, spin-polarised) on 4 vCPUs (Intel Xeon), summing to 64 s.", "Our DFT code, r²SCAN+rVV10 single point, 18 runs (spin-polarised, light settings): from 5 s (12 atoms, 48 k-points) to 27 s (24 atoms, 32 k-points) on 16 vCPUs, summing to 4.3 min.", "Our DFT code, r²SCAN+rVV10 relaxation, 6 runs (spin-polarised): from 16 s (12 atoms, 40 k-points, 2 steps) to 5.9 min (48 atoms, 64 k-points, 5 steps) on 16 vCPUs (Intel Xeon), summing to 9.8 min.", "Our DFT code, r²SCAN+rVV10 single point with band energies, 3 runs (24 atoms, spin-polarised): from 23 s (36 k-points, bands at 10 k-points) to 2.5 min (128 k-points, bands at 120 k-points) on 16 vCPUs, summing to 3.5 min.", "Our DFT code, r²SCAN+rVV10+SOC single point with band energies, 2 runs (24 atoms, 36 k-points): 1.9 min (bands at 10 k-points) and 2.2 min (with a search for the band edges over many further k-points) on 16 vCPUs (Intel Xeon).", "Together these used 5.9 vCPU-hours."]}}